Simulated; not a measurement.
{"title": "Diffusion of Na through CoSi₂, by Si vacancies", "series": ["Guests in CoSi₂, on the Si site", "Na in silicides, on a non-metal's site"], "method": "Plane-wave PAW DFT in our DFT code, in a neutral periodic cell of the ideal crystal, of fixed size, at 0 K, with no zero-point energy or spin–orbit coupling. The learned potential PET-OMat-S 1.0 proposed starting structures, and gives none of the values. r²SCAN relaxed them with quicker settings: a 2×2×2 k-mesh, a smearing of 0.2 eV, coarser grids, larger cores for a host's late metals, and plane waves that fade out around 390 eV. r²SCAN's energies are single points at those structures, on a 5×5×5 mesh (interpolated from a coarser one) with that cutoff at 510 eV and a search for lower electronic and magnetic states, and are extrapolated from a smearing of 0.1 eV to none. PBEsol, RPBE and optB86b-vdW gave single points on the coarse mesh, with spin only where r²SCAN has moments and with those structures stretched to each one's own lattice, and take r²SCAN's correction for the mesh.", "search": "The potential found 16 forms and tried 79 paths between them. r²SCAN then made 15 relaxations, screened the saddles that could matter by single points, and made 6 climbing-image elastic bands, from bent starts. No saddle's vibrations were calculated. The search allows one vacancy, within 4.8 Å of the guest, and at most one host atom on a wrong site, so it leaves out clusters of vacancies. This is diffusion through the perfect lattice, while in a real film grain boundaries are often much faster.", "definitions": "The migration barrier is the highest saddle of the lowest path found on which the guest can travel without end, over the defect's lowest form. The pair has to travel as a whole, so the vacancy must also get round the guest, or leave it and come back. A binding energy is positive where the two attract. The activation energies are the highest saddle over the lone guest on its site, with and without the cost of making the vacancy, and hold at low temperature while few guests are paired. But where a vacancy costs less than the binding energy, most guests on these sites are paired in equilibrium, so the one with equilibrium vacancies counts from the pair, and equals the migration barrier. Clusters aren't allowed for. A guest that prefers another sort of site has to pay that difference too. A removed host atom goes to a reservoir at either of two limits. Each is where the host meets that pure element (hexagonal close-packed Co; diamond-cubic Si) or, if that comes first, where the other element's vacancies cost nothing. Each method has its own limits, which are named as in r²SCAN. These are outer bounds, which ignore antisites, the host's other compounds and any that the guest would form. A relaxation volume is by how much the defect would swell a free crystal, and directions are on the conventional cell's three axes.", "known_errors": "Against measurements, the main method's activation energies with equilibrium vacancies, taken at a pure element's chemical potential or midway between the two and not at these records' narrower limits, were 51% off on average (2.25 eV, and at worst 101% too high, for Mo in MoSi₂) for 10 cases in TiC, ZrC, NbC, NiAl, MoSi₂, TiSi₂, CoSi₂ and TiN, and 9 were too high. That misses our mark for the values. The other functionals erred alike. The cell's size and the search's limits explain a part. The rest, which wasn't tested, is probably that real samples are off stoichiometry, and diffuse by clusters of defects or along boundaries. So diffusion in a real film may be many decades faster. The barrier wasn't checked apart from the other terms. In tests, a final mesh 1.6 times as dense moved 9 barriers by 0.01 eV on average (0.4% of their size, and 0.03 eV at most), and 21 vacancies' formation energies by 0.03 eV on average (1.4% of their size, and 0.13 eV at most). Cells of twice the size moved 14 barriers by 0.09 eV on average (3.0% of their size, and 0.39 eV at most), and 12 vacancies' formation energies by 0.07 eV on average (2.3% of their size, and 0.29 eV at most). VASP in our DFT code's place moved 7 barriers by 0.01 eV on average (0.3% of their size, and 0.02 eV at most), and 4 vacancies' formation energies by 0.01 eV on average (0.3% of their size, and 0.02 eV at most). The search can miss a lower path or form. Of 53 routes that a test searched again, twice as hard and with other potentials, 4 ended with a saddle or a resting form over 0.1 eV lower, and 2 with one that much higher, by up to 23% of the barrier. Binding energies are less sure in proportion. The denser mesh moved 7 of them by 0.03 eV on average (9% of their size, and 0.06 eV at most), and the larger cells moved 10 by 0.04 eV (10%, and 0.14 eV at most).", "doubts": ["Some of these results are doubtful; see the notes after them."], "host": {"name": "CoSi₂", "structure": "fluorite", "space_group": "Fm-3m (225)", "r²SCAN lattice constants, Å": [5.316, 5.316, 5.316], "r²SCAN bulk modulus, GPa": 197, "supercell": "192 sites, at least 15.04 Å from their images", "formation energy, eV per atom": {"r²SCAN": -0.41, "PBEsol": -0.58, "RPBE": -0.41, "optB86b-vdW": -0.45}, "r²SCAN mean Bader charges, e": {"Co": -1.16, "Si": 0.58}, "r²SCAN chemical potentials, in eV from the pure elements'": {"Co-rich": {"Co": 0.0, "Si": -0.62}, "Si-rich": {"Co": -1.23, "Si": 0.0}}}, "values": {"migration barrier, eV": {"r²SCAN": 2.88, "PBEsol": 2.79, "RPBE": 2.48, "optB86b-vdW": 2.53}, "vacancy's formation energy, eV": {"against pure Si": {"r²SCAN": 2.34, "PBEsol": 2.58, "RPBE": 2.0, "optB86b-vdW": 2.21}, "Co-rich": {"r²SCAN": 1.73, "PBEsol": 1.71, "RPBE": 1.38, "optB86b-vdW": 1.54}, "Si-rich": {"r²SCAN": 2.34, "PBEsol": 2.58, "RPBE": 2.0, "optB86b-vdW": 2.21}}, "activation energy with equilibrium vacancies, eV": {"Co-rich": {"r²SCAN": 2.88, "PBEsol": 2.79, "RPBE": 2.48, "optB86b-vdW": 2.53}, "Si-rich": {"r²SCAN": 3.07, "PBEsol": 3.14, "RPBE": 2.6, "optB86b-vdW": 2.95}}, "binding energy of the lowest pair, eV": {"r²SCAN": 2.15, "PBEsol": 2.23, "RPBE": 1.88, "optB86b-vdW": 1.8}, "activation energy at a fixed concentration of vacancies, eV": {"r²SCAN": 0.73, "PBEsol": 0.56, "RPBE": 0.6, "optB86b-vdW": 0.74}, "r²SCAN binding energy of a pair 4.6 Å apart, partly with the quicker settings, eV": -0.04, "the path's highest hop that moves the guest": {"in which": "an atom of Si moves 3.02 Å and the guest moves 2.05 Å", "its top over the lowest pair, eV": {"r²SCAN": 2.88, "PBEsol": 2.83, "RPBE": 2.53, "optB86b-vdW": 2.55}}, "directions": "That barrier is for travel in all three dimensions.", "agreement": "r²SCAN, PBEsol, RPBE and optB86b-vdW put the migration barrier from 2.48 to 2.88 eV, a spread of 14% of r²SCAN's value."}, "rates": {"about": "Each is log₁₀ of a rate in s⁻¹, as ν exp(−E/kT) with that functional's energy. ν is 5.8 THz, the frequency in a sine-shaped well of the limiting hop's r²SCAN height, length and mass. That leaves out the entropy and the number of equivalent hops, which can add two or more decades, and an error of 0.1 eV is 0.75 decades at 400 °C.", "one pair's passages over the highest saddle": {"100 °C": {"r²SCAN": -26.1, "PBEsol": -24.9, "RPBE": -20.7, "optB86b-vdW": -21.5}, "400 °C": {"r²SCAN": -8.8, "PBEsol": -8.1, "RPBE": -5.8, "optB86b-vdW": -6.2}, "800 °C": {"r²SCAN": -0.8, "PBEsol": -0.3, "RPBE": 1.1, "optB86b-vdW": 0.9}}}, "the lowest form, in r²SCAN": {"form": "The guest lies off the sites, 1.33 Å from the nearest. Empty or shared sites: Si (1.3 Å from the guest), Si (1.3 Å from the guest), Co (1.9 Å from the guest), Co (1.9 Å from the guest). An atom of Co (3.2 Å from the guest) lies off the sites, 2.32 Å from an atom of Si. An atom of Co (3.2 Å from the guest) lies off the sites, 2.32 Å from an atom of Si.", "guest's nearest atoms' distances, Å": {"Si": [3.02, 3.02, 3.03, 3.03, 3.04, 3.04, 3.04, 3.04], "Co": [3.19, 3.19, 3.19, 3.19, 3.22, 3.23]}, "guest's Bader charge, e": 0.82, "guest's Bader volume, Å³": 8.4, "guest's moment, μB": 0.0, "relaxation volume, Å³": -0.3, "atoms around the guest (x y z from it, Å)": "Si -1.33 0.08 2.71; Si 1.34 -0.08 -2.71; Si -1.34 -2.71 -0.08; Si 1.34 2.71 0.08; Si -1.39 2.70 0.02; Si -1.38 -0.02 -2.70; Si 1.39 0.02 2.70; Si 1.39 -2.70 -0.02; Co -2.61 1.28 1.30; Co 2.61 -1.28 -1.30; Co -2.61 -1.31 -1.28; Co 2.62 1.31 1.28; Co -2.60 -1.35 1.35; Co 2.60 1.35 -1.35"}, "the highest saddle, in r²SCAN": {"on a hop in which": "an atom of Si moves 3.02 Å and the guest moves 2.05 Å", "guest's nearest atoms' distances, Å": {"Co": [2.43, 2.6, 2.72, 2.73], "Si": [2.58, 2.75, 2.76, 2.92, 2.94]}, "guest's Bader charge, e": 0.76, "guest's Bader volume, Å³": 7.3, "guest's moment, μB": 0.0, "relaxation volume, Å³": 4.6, "atoms around the guest (x y z from it, Å)": "Co -0.76 1.61 -1.65; Si -2.50 -0.54 0.31; Co 1.95 -1.22 1.22; Co 1.96 -1.17 -1.48; Co 1.98 1.47 1.18; Si 0.74 0.28 2.63; Si 0.75 -2.64 -0.30; Si 0.62 2.84 -0.18; Si 0.62 0.17 -2.87; Si 3.29 0.23 -0.23; Si -2.05 0.16 2.59; Si -2.04 2.83 -0.19"}, "path": {"about": "Energies here are r²SCAN's with the quicker settings, over form A, which is the lowest with the final ones. These hops can be repeated without end, and each round advances the guest by 3.76 Å along [0 1 -1] on average.", "forms": {"A": {"energy, eV": 0.0, "form": "The guest lies off the sites, 1.33 Å from the nearest. Empty or shared sites: Si (1.3 Å from the guest), Si (1.3 Å from the guest), Co (1.9 Å from the guest), Co (1.9 Å from the guest). An atom of Co (3.2 Å from the guest) lies off the sites, 2.32 Å from an atom of Si. An atom of Co (3.2 Å from the guest) lies off the sites, 2.32 Å from an atom of Si."}, "B": {"energy, eV": 0.45, "form": "The guest lies off the sites, 1.39 Å from the nearest. Empty or shared sites: Si (1.4 Å from the guest), Si (1.4 Å from the guest), Co (1.4 Å from the guest). An atom of Co (3.0 Å from the guest) lies off the sites, 2.29 Å from an atom of Si."}, "C": {"energy, eV": 1.71, "form": "The guest lies off the sites, 0.76 Å from the nearest. Empty or shared sites: Si (0.8 Å from the guest), Co (1.5 Å from the guest), Si (3.1 Å from the guest). An atom of Co (3.7 Å from the guest) lies off the sites, 2.31 Å from an atom of Si."}, "D": {"energy, eV": 1.91, "form": "The guest is on a site of Si, 0.61 Å from its centre. Empty or shared sites: Co (1.7 Å from the guest), Si (4.0 Å from the guest). An atom of Co (3.7 Å from the guest) lies off the sites, 2.31 Å from an atom of Si."}}, "hops": [{"from": "A", "to": "B", "in which": "an atom of Co moves 2.62 Å", "top, eV": 1.6}, {"from": "B", "to": "C", "in which": "an atom of Si moves 3.02 Å and the guest moves 2.05 Å", "top, eV": 2.89}, {"from": "C", "to": "D", "in which": "an atom of Si moves 2.61 Å", "top, eV": 2.3}, {"from": "D", "to": "C", "in which": "an atom of Si moves 2.61 Å", "top, eV": 2.3}, {"from": "C", "to": "B", "in which": "an atom of Si moves 3.02 Å and the guest moves 2.05 Å", "top, eV": 2.89}, {"from": "B", "to": "A", "in which": "an atom of Co moves 2.62 Å", "top, eV": 1.6}]}, "notes_on_the_results": {"doubts": ["The host's atoms are arranged otherwise in the lowest pair than round the lone vacancy. The other methods take r²SCAN's choice for each, which may itself make their binding energies differ."]}, "run_times": ["r²SCAN relaxation of the perfect supercell, in our DFT code (192 atoms): 121 s on 16 vCPUs (AMD EPYC).", "r²SCAN single points at the full cutoff, on the fine mesh with a search for lower electronic states, and on the coarse mesh, in our DFT code, 6 runs (191 to 192 atoms): 884 to 2,485 s each on 32 vCPUs (AMD EPYC, AMD EPYC 9755, Intel Xeon).", "single points in PBEsol, RPBE, optB86b-vdW, in our DFT code, 4 runs (191 to 192 atoms): 211 to 1,398 s each on 8 vCPUs (AMD EPYC).", "relaxations of a reference crystal or molecule in each functional, in our DFT code, 8 runs (2 to 8 atoms): 6 to 29 s each on 8 vCPUs (AMD EPYC).", "a search for forms and paths with the learned potential PET-OMat-S 1.0, which only proposes structures (191 atoms): 1,035 s on 8 vCPUs (Intel Xeon).", "a stretch of the search for the lowest path, which is many r²SCAN relaxations and elastic bands, in our DFT code, 3 runs (191 atoms): 298 to 2,873 s each on 16 vCPUs (AMD EPYC, Intel Xeon).", "a search for single sites' forms with the learned potential PET-OMat-S 1.0, which only proposes structures, 2 runs (191 to 192 atoms): 71 to 312 s each on 4 vCPUs (AMD EPYC).", "r²SCAN relaxations of one site, in our DFT code, 2 runs (191 to 192 atoms): 154 to 213 s each on 8 vCPUs (AMD EPYC, Intel Xeon)."]}